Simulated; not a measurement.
{"formula": "CaZnO2", "space_group": "P3_121", "property": "electronic permittivity and Born charges", "method": {"name": "HSE06 perturbation theory, with the ions held, on the structure from r²SCAN", "program": "dft", "known_error": "In our tests of HSE06 on 19 crystals without moments, the electronic permittivity was typically 2% from the measured one, and at worst 35% too low."}, "notes": ["The indices and the reflectance, at normal incidence, hold well below the gap and above the vibrations, and the polarisability is by Clausius and Mossotti's relation. A single permittivity is a mean over directions, and the single index and the reflectance follow from the mean electronic permittivity. The principal indices are listed lowest first, and the birefringence is their spread.", "Tensors have x along a and y in the plane of a and b, and a Born tensor is that of the atom at its site's listed position, with a row for each direction of the field.", "The structure's stability wasn't tested in HSE06.", "The remaining notes are on the crystal's structure and ground state.", "The gap in r²SCAN is typically 20 to 30% too narrow, by our tests."], "caution": "The crystal's structure or ground state is in some doubt; see the notes after the results.", "structure": {"cell": {"a": 5.466, "c": 6.373}, "sites": [["Ca", "3a", 0.355, 0, "1/3"], ["Zn", "3b", 0.395, 0, "5/6"], ["O", "6c", 0.0662, 0.6669, 0.9332]], "relaxed_in": "r²SCAN", "starting_structure": "a calculated one from the Alexandria database"}, "values": {"electronic_permittivity": 3.37, "refractive_index": 1.84, "principal_refractive_indices": [1.834, 1.834, 1.839], "birefringence": 0.005, "reflectance_below_the_gap": 0.087, "electronic_polarisability_Å3_per_formula_unit": 5.79, "electronic_permittivity_tensor": [[3.36, 0, 0], [0, 3.36, 0], [0, 0, 3.38]], "born_charges_e": [{"site": "Ca", "mean": 2.33, "tensor": [[2.14, 0, 0], [0, 2.54, -0.15], [0, -0.09, 2.32]]}, {"site": "Zn", "mean": 1.92, "tensor": [[1.78, 0, 0], [0, 2.05, -0.04], [0, -0.24, 1.92]]}, {"site": "O", "mean": -2.13, "tensor": [[-2.05, -0.33, 0.16], [-0.21, -2.21, 0.19], [0.1, 0.23, -2.12]]}]}, "ground_state": {"method": "r²SCAN", "program": "dft", "energy_above_hull_meV_per_atom": 92, "magnetic_order": "none"}, "notes_on_the_results": {"notes": ["The remaining notes are on the crystal's structure and ground state.", "Another structure of this formula, one built by analogy with a form of SrZnO₂, in space group Pnma, lies 58 meV per atom below the crystal."]}, "run_times": {"this_property": ["HSE06 single point (12 atoms, 36 k-points): 16 s on 16 vCPUs (Intel Xeon).", "HSE06 DFPT permittivity and Born charges with their ground state (12 atoms, 36 k-points, further k-points of its own for the field's response): 31 s on 16 vCPUs (AMD EPYC).", "Together these used 13 vCPU-minutes."]}}